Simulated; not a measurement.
{"formula": "CaCu2S2", "space_group": "P-3m1", "property": "point defect", "of": {"defect": "Ca vacancy"}, "method": {"name": "r²SCAN supercell at one k-point, searched from several starting structures in PBEsol, corrected for its size, and set against HSE06's band edges", "program": "VASP 6.6.1, with our DFT code for the band edges and the permittivity, and pydefect 0.10.1 for the correction", "known_error": "This sort of defect wasn't checked systematically, but donors' levels deeper than 0.1 eV were 0.4 eV from measured ones on average, and anion vacancies' 0.6 eV; formation energies were 0.5 eV off for Schottky and Frenkel pairs, nearly all in halides, and a like calculation of neutral oxygen vacancies was 0.8 eV off."}, "notes": ["Charges from +2 to −2 were calculated, in a supercell of 60 atoms whose images lie 10.1 Å apart. There, at one mean-value k-point, away from Γ, VASP relaxed nine defect structures with PBEsol, and then, with r²SCAN, the best at each charge that the defect held. A relaxation stops, often at its first step in the second functional, once it is predicted to gain under 4 meV more in the first or 8 meV in the second, and that gain is counted. One that runs out of steps may have up to 50 meV left. The size correction (after Kumagai and Oba) uses a static permittivity of 12.3 to 13.0 by axis.", "At a charge of 0 or above, the vacancy's holes can bond the anions around it in many ways. So further starting structures brought those anions together, or moved one towards the empty site. The most promising new structures, if any, were also relaxed in r²SCAN, and count where it finds them clearly lower. A still lower one isn't ruled out.", "The remaining notes are on the crystal's structure and ground state.", "r²SCAN puts Cu's and Ag's filled d levels too high, so such a compound's gap is typically 0.6 to 1.1 eV too narrow, and can close."], "caution": "Some of these results are doubtful; see the notes after them.", "structure": {"cell": {"a": 3.894, "c": 6.506}, "sites": [["Ca", "1a", 0, 0, 0], ["Cu", "2d", "1/3", "2/3", 0.3744], ["S", "2d", "1/3", "2/3", 0.7412]], "relaxed_in": "r²SCAN", "starting_structure": "a measured one from the Crystallography Open Database"}, "values": {"host_band_gap_eV": 2.42, "stable_charges": [-1, -2], "further_charges_may_be_stable": true, "transition_levels": [{"charges": "-1/-2", "above_valence_band_eV": null, "below_conduction_band_eV": null}], "formation_energy_with_fermi_level_at_valence_band_top_eV": {"-1": null, "-2": 1.86}, "formation_energy_with_fermi_level_in_mid_gap_eV": -0.56, "growth_for_these_energies": {"favours_the_defect": "most", "chemical_potentials_from_elements_at_0_K_eV": {"Ca": -4.25}, "in_equilibrium_with": ["the phases into which the crystal would decompose, in its place", "elemental Cu", "solid CaS from the Materials Project", "solid Cu₃S₂ (structure by analogy)"]}}, "ground_state": {"method": "r²SCAN", "program": "our DFT code", "energy_above_hull_meV_per_atom": 17, "magnetic_order": "none"}, "notes_on_the_results": {"notes": ["Aligned by the mean electrostatic potential, HSE06's valence-band top lies 0.69 eV below r²SCAN's, and its conduction-band bottom 0.10 eV above r²SCAN's, whose gap is 1.63 eV with the supercell's settings. Unless it is said below, a deep level stays put while those edges move, so its depth changes by that edge's shift.", "The level (−1/−2) isn't settled: at a charge of −1, no state was found that holds its hole, but with a calculated band mass of 0.75 free-electron masses that would be bound too tightly for a hydrogen-like model. It isn't known whether the defect can turn positive.", "At a charge of −2, its 6 nearest S (at first 2.81 Å away) move by under 0.05 Å on average, and its 6 nearest Cu (at first 3.31 Å away) move by under 0.05 Å on average.", "These energies put the crystal 17 meV per atom above its competing phases of other formulas, which is within the functional's error, so it is taken as level with them, which narrows the chemical potentials' range or fixes them.", "These further numbers aren't settled. With a calculated band mass of 0.75 free-electron masses, a hydrogen-like model would bind the hole at a charge of −1 by roughly 0.26 eV, though it doesn't hold for so tight an orbit.", "Whether a charge more positive than −1 is stable isn't known, since that turns on an energy that this method can't give.", "These numbers aren't settled, and are only for information. With the Fermi level at the valence-band top, the formation energy came out at 1.55 eV or less at a charge of 0 and 1.61 eV or less at −1. A bound isn't a run's energy, but that of the next charge with a weakly bound carrier added.", "With the Fermi level less than 1.49 eV below the conduction-band bottom its energy is below zero, so it would form until it had pushed the Fermi level back.", "HSE06 often makes so wide a gap too narrow, by a few tenths of an eV or, in the widest, by over 2 eV, so levels may lie further from one edge or both than is given, and one just inside the true gap may be missed. The edges' error also passes into the formation energies of charged states, and of those with a shallow or localised carrier.", "The remaining notes are on the crystal's structure and ground state.", "Only estimates put some other structures of this formula higher, so one may still be lower. They rest partly on a stored DFT result in our DFT code's r²SCAN+rVV10, shifted by a fit to the scale of our DFT code's r²SCAN, and partly on a structure that a learned potential relaxed, and DFT didn't."]}, "run_times": {"this_property": ["Our DFT code, r²SCAN single point (5 atoms, 144 k-points): 5 s on 4 vCPUs (AMD EPYC).", "Our DFT code, HSE06 single point with band energies (5 atoms, 144 k-points, bands at 2 k-points): 21 s on 16 vCPUs (AMD EPYC).", "Our DFT code, r²SCAN single point with band energies (5 atoms, 243 k-points, bands at 4 k-points): 5 s on 4 vCPUs (AMD EPYC).", "Our DFT code, r²SCAN DFPT Γ-point phonons, permittivity and Born charges with their ground state (5 atoms, 196 k-points, further k-points of its own for the field's response): 46 s on 4 vCPUs (AMD EPYC).", "pydefect, finite-size charge corrections, 5 runs: 2 to 3 s each on 4 vCPUs, summing to 12 s.", "Its runs, timed or not, include those on the perfect crystal, and any on an element, but not those behind its hull of competing phases."]}}